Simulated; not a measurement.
{"formula": "Ba4AlAs4", "space_group": "P4_2/nmc", "property": "Bader charges", "method": {"name": "r²SCAN+rVV10, with Bader's analysis of the density", "program": "our DFT code", "known_error": "In our tests on over 100 crystals, our DFT code's and VASP's mean charges of an element differed by 0.01 e in the median, and by about 0.3 e at most, in perchlorates, where our DFT code's match a calculation with all the electrons."}, "notes": ["A Bader charge is not an oxidation state: in a salt it's usually smaller, and in an alloy it also counts how the atoms share the space.", "Our own script averages the atoms' charges, and gives any maximum of the density on a bond between two like atoms of a non-metal or metalloid to those atoms.", "Electrons between the atoms, as in an electride, count as an atom's unless the density has a maximum there."], "structure": {"origin_choice": 2, "cell": {"a": 9.389, "c": 6.835}, "sites": [["Ba", "8g", 0.25, 0.0188, 0.5635], ["Al", "2a", 0.75, 0.25, 0.75], ["As", "8g", 0.25, 0.5255, 0.0525]], "relaxed_in": "r²SCAN+rVV10", "starting_structure": "a calculated one from the Alexandria database"}, "values": {"mean_charges_e": {"Ba": 1.32, "Al": 1.88, "As": -1.79}, "mean_basin_volumes_Å3": {"Ba": 29.8, "Al": 7.6, "As": 43.6}}, "ground_state": {"method": "r²SCAN+rVV10", "program": "our DFT code", "energy_above_hull_meV_per_atom": 72, "magnetic_order": "none"}, "run_times": {"this_property": ["Our DFT code, r²SCAN+rVV10 single point with Bader charges (18 atoms, 144 k-points): 54 s on 16 vCPUs (Intel Xeon)."]}}